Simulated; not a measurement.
{"film": "hydrogenated amorphous silicon nitride (SiN:H) with 20% H", "guest": "Pt", "method": "Plane-wave PAW DFT in our DFT code, at Γ, in fixed periodic cells with one added atom of the guest. Many starts were proposed by a learned potential, and r²SCAN found every structure here, with a cutoff of 330 eV, coarse grids and a held total spin. Energies are single points at those structures, with a free spin and the program's search for lower electronic states, in r²SCAN, r²SCAN+rVV10 and PBEsol at 570 eV, and in HSE06 and DD-PBE0 at 510 eV. (The cutoffs are smooth, and the program's warnings quote their upper ends, 10% higher.) Another method may prefer another site, spin or path than r²SCAN's. DD-PBE0 is PBE0 with 1/ε∞ of exact exchange, here 0.28. A full shell with a wide gap was tested for a magnetic state only in r²SCAN. There is no spin–orbit coupling, and no thermal or zero-point term. A cell's highest filled and lowest empty Kohn–Sham levels are given where they lie at the guest, shifted for its images, which can put them outside the gap.", "cells": "The film is modelled by 5 periodic cells, with no surface, which were chosen from 12 for a low energy and a wide gap. Each was built from chosen groups, with no dangling bond, by Wooten, Winer and Weaire's bond switching on our own rough springs, at a chosen 2.5 g/cm³, so its chemistry is assumed, and a deposited film has more defects. The learned potential PET-MAD-S 1.6 then relaxed each, with or without a brief anneal, and kept whichever of 40 or more local disturbances lowered it, and r²SCAN+rVV10 relaxed it to zero stress. This record uses 4 of them. Once relaxed, the fourth has one twofold N.", "check_against_measurements": "We found no measured energy of solution or charge level to check these against. Ten ions' bonds in silica, two silicate glasses and As₂Se₃ were a mean of 3.7% from those in X-ray absorption, and mostly too long, which missed our mark of 3%. The measured ions have compensating charges nearby, which these lack, and six are in a glass of another composition.", "known_errors": "Cells scatter by a median 0.14 eV, and in 10 trials another seed's first search moved the stablest energy by a mean of 0.15 eV (each about 6% of a typical one), and at worst by 0.65 eV. In cells four times as large, 9 energies at charge +1 moved by a mean of 0.02 eV (about 1%), 16 at +2 by 0.10 eV (2%), and 10 at higher charges by 0.25 eV (5%), and at worst by 0.53 eV. About a tenth of charged sites have a potential that is centred away from the guest, and can be further off. VASP's r²SCAN, at the same structures, differed from 21 energies of solution by a mean of 0.04 eV (1.5%). A search twice as hard found a site over 0.1 eV lower for 16 of 81 charges, and ended that much higher for 3. Real films have rarer and deeper sites, and other defects, than a few small cells do, and their density may differ.", "film_alone": {"atoms_in_a_cell": {"Si": 44, "N": 62, "H": 26}, "density_g_per_cm3": 2.55, "r²SCAN_permittivity_at_Γ_as_a_median_of_three_cells": {"static": 6.71, "optical": 3.53}, "gap_at_Γ_eV": {"r²SCAN": 4.3, "r²SCAN+rVV10": 4.19, "PBEsol": 3.71, "HSE06": 5.17, "DD-PBE0": 6.19}, "flaws_summed_over_these_cells": {"N with 4 bonds": 1, "N with 2 bonds": 1}}, "definitions": "An energy of solution is that of moving one atom from its own crystal (fcc Pt, relaxed in each semilocal method on a dense mesh), or from the vacuum, to the lowest site found in a cell. Any electrons go to or from the middle of that method's gap. A real contact sets another Fermi level, and each eV higher adds the charge × 1 eV, so a negative energy needn't mean that the metal dissolves. A charge is the whole cell's, and needn't be the guest's oxidation state. Its images are corrected by Kumagai and Oba's scheme. Charges from −1 to +4 were tried. A learned potential relaxed over 100 starts in a cell, in its voids and its bonds, and at each charge r²SCAN relaxed the lowest few and some others. In cell 2 r²SCAN also started from low sites found there for Sb, Pd, Co and Ni. In cell 3 r²SCAN also started from low sites found there for Pd. In cell 1 r²SCAN also started from low sites found there for Fe. The guest replaces no atom, so a slow reaction with the film could end lower. A charge has values only if r²SCAN leaves no loose electron, hole or spin in the film in at least half of the cells, though the film's own bonds may take up or give a pair of electrons. A level under 0 or over the gap lies in a band. Two of the film's atoms count as bonded up to 0.33 Å over their covalent radii's sum, unless both are Si, Ge, B or P and they share two or more N, O or C neighbours. A bond is listed as broken or made only if their distance also changes by over 0.5 Å, and a metal's contacts with metals, Si or Ge aren't listed.", "stablest_charge_at_mid-gap": {"r²SCAN": "0", "r²SCAN+rVV10": "0", "PBEsol": "0", "HSE06": "0", "DD-PBE0": "0"}, "its_mean_energy_of_solution_eV": {"from_its_crystal": {"r²SCAN": 0.2, "r²SCAN+rVV10": 0.2, "PBEsol": 0.35}, "from_the_free_atom": {"r²SCAN": -5.47, "r²SCAN+rVV10": -5.91, "PBEsol": -6.07, "HSE06": -4.74, "DD-PBE0": -4.69}}, "references'_moments_μB": {"the_free_atom": 2.0}, "mean_charge_levels_over_the_valence_edge_eV": {"r²SCAN": {"+4/+3": -0.75, "+3/+2": -0.6, "+2/0": 0.45, "0/−1": 2.93}, "r²SCAN+rVV10": {"+4/+3": -0.75, "+3/+2": -0.59, "+2/0": 0.46, "0/−1": 2.92}, "PBEsol": {"+4/+3": -0.71, "+3/+2": -0.65, "+2/0": 0.39, "0/−1": 2.74}, "HSE06": {"+4/+2": 0.08, "+2/0": 1.05, "0/−1": 3.64}, "DD-PBE0": {"+4/+2": 0.62, "+2/0": 1.57, "0/−1": 4.19}}, "methods_agree_on": {"the_stablest_charge": true, "the_sign_from_its_crystal": true, "the_sign_from_the_free_atom": true}, "by_charge": {"−1": {"mean_from_its_crystal_eV": {"r²SCAN+rVV10": 1.02, "PBEsol": 1.23}, "mean_from_the_free_atom_eV": {"r²SCAN": -4.68, "r²SCAN+rVV10": -5.09, "PBEsol": -5.19, "HSE06": -3.69, "DD-PBE0": -3.59}, "r²SCAN_lowest_sites": {"cell 1": {"from_its_crystal_eV": 1.04, "charge_correction_in_that_eV": 0.29, "film's_bonds_changed": {"broken": {"Si–H": 1, "Si–N": 1}}, "neighbours_Å": "H 1.60, N 2.01, Si 2.26, Si 2.32", "guest's_Bader_charge_e": -1.06, "cell's_moment_μB": 1.0, "guest's_Hirshfeld_moment_μB": 0.32, "highest_filled_level": {"over_the_film's_valence_edge_eV": 1.74, "share_on_the_guest": 0.23}, "lowest_empty_level": {"over_the_film's_valence_edge_eV": 2.66, "share_on_the_guest": 0.26}, "atoms_within_3.6_Å_of_the_guest_xyz": "H 0.76 -1.36 0.38; N -1.45 -0.12 -1.39; Si 1.54 0.46 1.60; Si -0.80 2.04 0.75; H 0.00 -1.61 2.33; H 1.76 1.14 -2.20; Si -1.27 1.09 -2.55; H -0.80 -2.29 -1.90; H 0.33 2.89 1.16; H 0.02 1.83 -2.55; N -1.69 1.72 2.16; H 1.87 -2.72 -0.36; Si -3.05 -0.63 -1.16; N 0.68 0.81 3.17; H 2.53 2.22 0.39; N 2.69 -0.84 1.95; N 2.59 1.82 1.32"}, "cell 2": {"from_its_crystal_eV": 1.28, "charge_correction_in_that_eV": 0.31, "film's_bonds_changed": {"broken": {"Si–H": 1, "Si–N": 1}, "made": {"N–H": 1}}, "neighbours_Å": "Si 2.23, H 2.24, Si 2.29", "guest's_Bader_charge_e": -1.49, "cell's_moment_μB": 1.0, "guest's_Hirshfeld_moment_μB": 0.41, "highest_filled_level": {"over_the_film's_valence_edge_eV": 2.88, "share_on_the_guest": 0.3}, "lowest_empty_level": {"over_the_film's_valence_edge_eV": 3.95, "share_on_the_guest": 0.32}}, "cell 3": {"charge_correction_in_that_eV": 0.26, "film's_bonds_changed": {"broken": {"Si–H": 1}}, "neighbours_Å": "H 1.55, N 2.21, Si 2.23, N 2.25, Si 2.49", "guest's_Bader_charge_e": -0.67, "cell's_moment_μB": 1.0, "guest's_Hirshfeld_moment_μB": 0.01, "atoms_within_3.6_Å_of_the_guest_xyz": "H 1.31 0.72 0.40; N -1.54 1.26 0.97; Si 1.14 -1.08 -1.58; N -2.00 -0.63 -0.81; Si -1.98 1.32 -0.72; H -1.15 2.14 1.27; H -0.16 2.60 -1.38; N -0.05 -0.93 -2.92; Si -1.47 -1.61 -2.18; H 2.48 0.23 1.86; H 1.26 -2.52 -1.49; N -1.16 2.60 -1.57; Si -2.89 -1.63 0.40; N -2.66 -0.99 1.96; N 2.72 -0.51 -2.15; Si -2.83 0.66 2.00; N 3.01 -1.91 0.29"}, "cell 4": {"from_its_crystal_eV": -0.38, "charge_correction_in_that_eV": 0.3, "film's_bonds_changed": {"broken": {"Si–N": 3, "Si–H": 1}, "made": {"Si–N": 2}}, "neighbours_Å": "H 1.56, N 2.17, Si 2.29, Si 2.29", "guest's_Bader_charge_e": -0.94, "cell's_moment_μB": 1.0, "guest's_Hirshfeld_moment_μB": 0.36, "highest_filled_level": {"over_the_film's_valence_edge_eV": 2.71, "share_on_the_guest": 0.31}, "lowest_empty_level": {"over_the_film's_valence_edge_eV": 3.68, "share_on_the_guest": 0.3}, "atoms_within_3.6_Å_of_the_guest_xyz": "H -0.91 -0.87 -0.93; N 1.28 1.29 1.20; Si 1.81 -1.16 -0.80; Si -0.40 1.78 -1.39; H -2.21 -1.31 1.27; N -0.05 3.12 -0.32; N -1.72 -1.68 2.07; Si 1.33 2.83 0.67; N 1.92 -0.83 -2.47; N 3.23 -0.32 -0.27; N 0.74 1.71 -2.74; N 0.40 0.10 3.32; H -1.72 2.12 -2.02; Si 1.72 1.06 2.78; H 1.19 -1.34 -2.96; N 0.67 -2.65 2.25; N 1.96 -2.94 -0.50"}}}, "0": {"mean_from_its_crystal_eV": {"r²SCAN": 0.2, "r²SCAN+rVV10": 0.2, "PBEsol": 0.35}, "mean_from_the_free_atom_eV": {"r²SCAN": -5.47, "r²SCAN+rVV10": -5.91, "PBEsol": -6.07, "HSE06": -4.74, "DD-PBE0": -4.69}, "r²SCAN_lowest_sites": {"cell 1": {"from_its_crystal_eV": 0.2, "film's_bonds_changed": {"broken": {"Si–H": 1, "Si–N": 1}, "made": {"N–H": 1}}, "neighbours_Å": "N 2.10, Si 2.21, Si 2.24", "guest's_Bader_charge_e": -1.32, "cell's_moment_μB": 0, "lowest_empty_level": {"over_the_film's_valence_edge_eV": 3.33, "share_on_the_guest": 0.34}, "atoms_within_3.6_Å_of_the_guest_xyz": "N -1.46 -0.40 -1.46; Si -0.79 1.92 0.78; Si 1.54 0.35 1.58; H -1.04 -1.20 -1.93; H -0.07 -1.69 2.45; H 0.35 2.74 1.16; H 1.78 1.01 -2.22; H 0.02 1.63 -2.57; Si -1.28 0.93 -2.61; N -1.70 1.55 2.16; N 0.68 0.65 3.15; H 2.58 2.07 0.39; N 2.63 -1.02 1.86; N 2.63 1.68 1.31; Si -3.13 -0.84 -1.18; N -1.74 3.02 -0.15; H 1.92 -2.95 -0.33"}, "cell 2": {"from_its_crystal_eV": 0.83, "film's_bonds_changed": {"broken": {"Si–H": 1}}, "neighbours_Å": "H 1.54, Si 2.29, N 2.30", "guest's_Bader_charge_e": -0.61, "cell's_moment_μB": 0, "highest_filled_level": {"over_the_film's_valence_edge_eV": 0.2, "share_on_the_guest": 0.45}, "atoms_within_3.6_Å_of_the_guest_xyz": "H -0.03 1.48 0.41; Si 2.16 0.55 0.49; N -0.20 -2.21 -0.59; H 0.89 -0.42 -2.08; H -1.39 -0.32 2.04; H -2.17 1.54 -0.16; H -1.20 -2.29 -0.79; N -2.52 0.80 -0.76; H 2.67 -0.49 -1.48; Si 0.21 -2.93 0.99; N 1.34 -1.16 -2.65; H -0.64 2.93 1.18; N 3.11 0.22 -0.89; N 2.69 -0.58 1.79; H 2.10 -0.43 2.61; N -1.90 -0.96 2.65; Si 0.73 -2.69 -2.10; N 2.50 2.33 0.73; N 0.37 -2.41 2.64"}, "cell 3": {"from_its_crystal_eV": 0.79, "film's_bonds_changed": {"broken": {"Si–H": 1}}, "neighbours_Å": "H 1.55, N 2.21, Si 2.22, N 2.25, Si 2.50", "guest's_Bader_charge_e": -0.67, "cell's_moment_μB": 0}, "cell 4": {"from_its_crystal_eV": -1.04, "film's_bonds_changed": {"broken": {"Si–N": 3, "Si–H": 1}, "made": {"Si–N": 2}}, "neighbours_Å": "H 1.56, N 2.12, Si 2.30, Si 2.32", "guest's_Bader_charge_e": -0.71, "cell's_moment_μB": 0, "lowest_empty_level": {"over_the_film's_valence_edge_eV": 3.01, "share_on_the_guest": 0.31}, "atoms_within_3.6_Å_of_the_guest_xyz": "H -0.92 -0.91 -0.88; N 1.21 1.38 1.07; Si 1.75 -1.06 -1.05; Si -0.39 1.74 -1.48; N 0.49 -2.29 1.92; N -1.95 -1.56 1.85; H -2.59 -1.34 1.09; N -0.19 3.12 -0.44; N 3.11 -0.23 -0.45; H -1.81 1.73 -1.94; Si 1.23 2.92 0.53; N 0.25 0.28 3.19; N 1.80 -0.70 -2.68; Si 1.62 1.18 2.67; N 1.79 -2.81 -0.67; N 0.68 1.79 -2.84; Si -1.04 -2.95 1.55"}}}, "+1": {"mean_from_its_crystal_eV": {"r²SCAN": 2.07, "r²SCAN+rVV10": 2.0, "PBEsol": 2.01}, "mean_from_the_free_atom_eV": {"r²SCAN": -3.6, "r²SCAN+rVV10": -4.11, "PBEsol": -4.4, "HSE06": -2.92, "DD-PBE0": -2.86}, "r²SCAN_lowest_sites": {"cell 1": {"from_its_crystal_eV": 1.95, "charge_correction_in_that_eV": 0.17, "film's_bonds_changed": {"broken": {"Si–H": 2}, "made": {"N–H": 1}}, "neighbours_Å": "H 1.61, Si 2.30, Si 2.33, N 2.62", "guest's_Bader_charge_e": -1.15, "cell's_moment_μB": 1.0, "guest's_Hirshfeld_moment_μB": 0.4, "highest_filled_level": {"over_the_film's_valence_edge_eV": 0.25, "share_on_the_guest": 0.31}, "lowest_empty_level": {"over_the_film's_valence_edge_eV": 1.44, "share_on_the_guest": 0.33}}, "cell 2": {"from_its_crystal_eV": 2.96, "charge_correction_in_that_eV": 0.2, "film's_bonds_changed": {"broken": {"Si–H": 1}}, "neighbours_Å": "H 1.54, Si 2.28, N 2.42, N 2.45", "guest's_Bader_charge_e": -0.29, "cell's_moment_μB": 1.0, "guest's_Hirshfeld_moment_μB": 0.59, "highest_filled_level": {"over_the_film's_valence_edge_eV": -0.28, "share_on_the_guest": 0.37}, "lowest_empty_level": {"over_the_film's_valence_edge_eV": 1.06, "share_on_the_guest": 0.53}, "atoms_within_3.6_Å_of_the_guest_xyz": "H 0.03 -0.54 1.44; Si 0.55 1.72 1.40; N -2.23 0.78 0.50; N 0.07 0.24 -2.44; H -1.57 -2.10 -0.43; H -2.47 0.14 1.27; N -0.99 -2.35 -1.24; Si -1.21 -1.10 -2.47; N 2.51 0.88 -1.38; H 2.06 -2.17 -0.68; H 2.64 -0.35 1.61; N -0.55 2.98 0.96; N -2.35 0.17 -2.21; Si -1.23 1.41 -2.67; N 2.05 2.41 1.08; N 2.84 -1.78 -0.15; H 0.24 -2.77 2.01; Si -3.30 0.37 -0.87; Si -2.17 2.43 1.17; Si 1.72 0.68 -2.92; N 0.66 1.48 3.10; Si 2.47 2.44 -0.56; N -1.44 2.77 -1.66"}, "cell 3": {"from_its_crystal_eV": 2.44, "charge_correction_in_that_eV": 0.22, "film's_bonds_changed": {"broken": {"Si–H": 1}}, "neighbours_Å": "H 1.54, N 2.18, Si 2.32, N 2.34", "guest's_Bader_charge_e": -0.27, "cell's_moment_μB": 1.0, "guest's_Hirshfeld_moment_μB": 0.58, "highest_filled_level": {"over_the_film's_valence_edge_eV": -0.17, "share_on_the_guest": 0.34}, "lowest_empty_level": {"over_the_film's_valence_edge_eV": 1.21, "share_on_the_guest": 0.51}, "atoms_within_3.6_Å_of_the_guest_xyz": "H 0.80 -1.32 0.04; N -1.39 1.61 0.49; Si 1.14 -0.70 -1.90; N -2.00 -0.22 -1.19; H -1.00 2.50 0.77; H 2.41 0.63 1.37; Si -2.06 1.71 -1.12; N -2.51 -0.59 1.58; Si -2.80 -1.26 0.05; H 1.30 -2.13 -1.93; N -0.05 -0.43 -3.17; Si -1.48 -1.19 -2.58; N -0.36 -0.14 3.22; Si -2.72 1.06 1.61; H -0.16 2.85 -1.84; N 3.07 -1.51 -0.04; Si 3.08 -0.68 1.52; N -2.13 -2.82 0.24; N 2.69 -0.04 -2.37; Si -1.69 -1.17 2.96"}, "cell 4": {"from_its_crystal_eV": 0.94, "charge_correction_in_that_eV": 0.15, "film's_bonds_changed": {"broken": {"Si–N": 3, "Si–H": 1}, "made": {"Si–N": 2}}, "neighbours_Å": "H 1.56, N 2.12, Si 2.30, Si 2.34, N 2.67", "guest's_Bader_charge_e": -0.67, "cell's_moment_μB": 1.0, "guest's_Hirshfeld_moment_μB": 0.06, "atoms_within_3.6_Å_of_the_guest_xyz": "H -0.95 -0.90 -0.86; N 1.17 1.43 1.03; Si 1.72 -1.03 -1.14; Si -0.46 1.75 -1.49; N 0.34 -1.98 1.75; H 1.25 -2.39 1.54; N 3.06 -0.17 -0.53; N -0.27 3.13 -0.44; N 0.14 0.44 3.16; H -1.87 1.71 -1.95; N -2.16 -1.56 1.78; H -2.78 -1.29 1.03; Si 1.17 2.99 0.48; N 1.74 -0.64 -2.76; Si 1.55 1.28 2.65; N 1.74 -2.77 -0.74; Si -1.12 -2.85 1.45; N 0.61 1.84 -2.86; Si 0.38 -1.22 3.30; N -1.30 -3.31 -0.24"}}}, "+2": {"mean_from_its_crystal_eV": {"r²SCAN": 3.59, "r²SCAN+rVV10": 3.47, "PBEsol": 3.27}, "mean_from_the_free_atom_eV": {"r²SCAN": -2.07, "r²SCAN+rVV10": -2.64, "PBEsol": -3.14, "HSE06": -1.67, "DD-PBE0": -1.63}, "r²SCAN_lowest_sites": {"cell 1": {"from_its_crystal_eV": 3.24, "charge_correction_in_that_eV": 0.84, "film's_bonds_changed": {"broken": {"Si–H": 1}, "made": {"N–H": 1}}, "neighbours_Å": "H 1.62, N 2.16, Si 2.27", "guest's_Bader_charge_e": -0.42, "cell's_moment_μB": 0, "lowest_empty_level": {"over_the_film's_valence_edge_eV": 1.68, "share_on_the_guest": 0.3}, "atoms_within_3.6_Å_of_the_guest_xyz": "H 0.71 0.08 1.45; N -1.07 -0.68 -1.75; Si 1.54 -1.65 -0.25; H -1.30 -1.62 -1.39; H -2.42 0.14 1.34; H 2.18 0.76 -1.78; Si 1.46 1.31 2.25; H -0.83 1.83 -2.21; H -0.14 -1.52 2.59; Si 0.38 -1.12 -2.85; N 1.12 -2.31 -1.82; Si -2.70 0.09 -1.78; N 3.11 -0.94 0.05; N 1.35 -2.89 0.90; N 0.55 2.71 2.11; N 1.21 0.30 -3.36; N 3.00 1.30 -1.47; N -3.24 0.74 1.37"}, "cell 2": {"from_its_crystal_eV": 4.4, "charge_correction_in_that_eV": 0.94, "film's_bonds_changed": {"broken": {"Si–H": 1}}, "neighbours_Å": "H 1.54, N 2.07, N 2.24, N 2.29, Si 2.31, N 2.35", "guest's_Bader_charge_e": 0.04, "cell's_moment_μB": 0, "lowest_empty_level": {"over_the_film's_valence_edge_eV": 1.6, "share_on_the_guest": 0.4}, "atoms_within_3.6_Å_of_the_guest_xyz": "H -0.89 -0.70 1.04; N -0.30 1.84 0.91; N 0.33 -1.66 -1.46; N 1.66 1.20 -1.01; Si 1.72 -0.69 1.37; N -2.15 0.43 -0.82; H -1.03 2.20 0.28; Si 1.15 2.51 0.13; H -2.59 1.13 -0.22; Si -2.82 -1.14 -0.23; N 1.96 -2.26 0.63; N -1.75 -2.53 0.05; Si 2.03 -2.06 -1.07; Si 1.07 1.30 -2.74; N 3.09 0.42 1.08; N 1.17 -0.99 2.98; Si -2.03 0.91 -2.52; Si 0.02 -1.22 -3.20; Si 3.37 0.53 -0.70; Si -0.84 -3.14 -1.26; N -0.58 1.85 -2.90; N -1.55 -1.71 2.62; Si -1.12 2.23 2.46; N -1.58 -0.60 -3.17"}, "cell 3": {"from_its_crystal_eV": 3.29, "charge_correction_in_that_eV": 0.91, "film's_bonds_changed": {"broken": {"Si–H": 2}, "made": {"N–H": 1}}, "neighbours_Å": "H 1.53, N 2.15, Si 2.16", "guest's_Bader_charge_e": -0.61, "cell's_moment_μB": 0, "lowest_empty_level": {"over_the_film's_valence_edge_eV": 1.84, "share_on_the_guest": 0.3}}, "cell 4": {"from_its_crystal_eV": 3.44, "charge_correction_in_that_eV": 0.76, "film's_bonds_changed": {"broken": {"Si–N": 3, "Si–H": 1}, "made": {"Si–N": 3}}, "neighbours_Å": "H 1.56, N 2.12, Si 2.32, Si 2.34, N 2.62", "guest's_Bader_charge_e": -0.66, "cell's_moment_μB": 2.0, "guest's_Hirshfeld_moment_μB": 0.08, "atoms_within_3.6_Å_of_the_guest_xyz": "H -1.00 -0.85 -0.84; N 1.21 1.42 1.02; Si 1.73 -1.03 -1.15; Si -0.47 1.74 -1.50; N 0.29 -1.94 1.73; H 1.20 -2.31 1.48; H -2.62 -1.03 1.04; N 3.06 -0.15 -0.53; N -0.29 3.11 -0.41; N 0.11 0.48 3.13; H -1.89 1.71 -1.94; N -2.22 -1.55 1.80; Si 1.17 2.99 0.47; N 1.73 -0.63 -2.76; N 1.73 -2.76 -0.74; Si 1.57 1.28 2.68; Si -1.15 -2.86 1.45; N 0.60 1.85 -2.86; Si 0.36 -1.19 3.29; N -1.31 -3.30 -0.24"}}}, "+3": {"mean_from_its_crystal_eV": {"r²SCAN": 6.34, "r²SCAN+rVV10": 6.15, "PBEsol": 5.78}, "mean_from_the_free_atom_eV": {"r²SCAN": 0.67, "r²SCAN+rVV10": 0.04, "PBEsol": -0.64, "HSE06": 0.87, "DD-PBE0": 0.89}, "r²SCAN_lowest_sites": {"cell 1": {"from_its_crystal_eV": 6.39, "charge_correction_in_that_eV": 1.77, "film's_bonds_changed": {"broken": {"Si–H": 1}, "made": {"N–H": 1}}, "neighbours_Å": "H 1.62, N 2.17, Si 2.27", "guest's_Bader_charge_e": -0.41, "cell's_moment_μB": 1.0, "atoms_within_3.6_Å_of_the_guest_xyz": "H 0.70 0.07 1.46; N -1.07 -0.67 -1.76; Si 1.55 -1.63 -0.25; H -1.30 -1.61 -1.40; H -2.43 0.13 1.34; H 2.18 0.74 -1.79; Si 1.46 1.30 2.24; H -0.84 1.83 -2.23; H -0.14 -1.53 2.58; Si 0.37 -1.09 -2.86; N 1.12 -2.28 -1.83; Si -2.71 0.09 -1.80; N 3.12 -0.95 0.05; N 1.35 -2.90 0.89; N 0.55 2.70 2.10; N 3.00 1.29 -1.48; N -3.23 0.74 1.36"}, "cell 2": {"from_its_crystal_eV": 6.61, "charge_correction_in_that_eV": 2.04, "film's_bonds_changed": {"broken": {"Si–H": 1}, "made": {"N–H": 1}}, "neighbours_Å": "N 2.11, N 2.20, N 2.29, N 2.31, Si 2.34", "guest's_Bader_charge_e": 0.02, "cell's_moment_μB": 1.0, "guest's_Hirshfeld_moment_μB": 0.43, "highest_filled_level": {"over_the_film's_valence_edge_eV": -1.02, "share_on_the_guest": 0.29}, "lowest_empty_level": {"over_the_film's_valence_edge_eV": -0.09, "share_on_the_guest": 0.38}, "atoms_within_3.6_Å_of_the_guest_xyz": "N -0.28 1.84 0.99; N 0.39 -1.64 -1.42; N -2.12 0.45 -0.72; N 1.73 1.22 -0.91; Si 1.75 -0.65 1.41; H -1.29 -0.88 1.81; H -1.00 2.23 0.37; Si 1.18 2.53 0.24; H -2.54 1.17 -0.14; N -1.64 -2.40 0.14; Si -2.81 -1.10 -0.17; N 1.98 -2.22 0.70; Si 2.08 -2.03 -1.00; Si 1.10 1.32 -2.65; Si -1.98 0.94 -2.44; N -1.47 -1.53 2.60; Si 0.06 -1.19 -3.14; N 3.13 0.45 1.17; Si -0.77 -3.09 -1.20; N 1.22 -0.93 3.05; N -0.53 1.88 -2.81; N -1.54 -0.57 -3.09; Si 3.44 0.55 -0.61; Si -1.06 2.29 2.55"}, "cell 3": {"from_its_crystal_eV": 5.98, "charge_correction_in_that_eV": 1.64, "film's_bonds_changed": {"broken": {"Si–H": 2}, "made": {"N–H": 1}}, "neighbours_Å": "H 1.53, N 2.15, Si 2.15", "guest's_Bader_charge_e": -0.6, "cell's_moment_μB": 1.0}, "cell 4": {"from_its_crystal_eV": 6.38, "charge_correction_in_that_eV": 1.85, "film's_bonds_changed": {"broken": {"Si–H": 1}, "made": {"Si–N": 1}}, "neighbours_Å": "H 1.56, N 2.12, N 2.12, N 2.18, N 2.34", "guest's_Bader_charge_e": 0.65, "cell's_moment_μB": 1.0, "guest's_Hirshfeld_moment_μB": 0.53, "lowest_empty_level": {"over_the_film's_valence_edge_eV": -0.48, "share_on_the_guest": 0.48}, "atoms_within_3.6_Å_of_the_guest_xyz": "H -0.33 -0.24 -1.51; N -1.52 -1.35 0.60; N 1.36 1.63 -0.11; N 0.63 0.45 2.04; N 0.84 -2.02 0.82; H -2.30 -1.29 -0.07; Si 0.94 -1.22 2.37; H 1.79 -2.23 0.47; Si 2.07 1.38 1.50; H -0.86 2.57 1.17; Si -0.64 -2.85 0.40; Si 0.23 2.94 0.29; Si -0.68 1.13 3.12; Si -2.45 -1.12 2.19; N -2.25 0.55 2.59; Si 1.57 2.65 -1.74; N 0.00 3.32 -1.33; Si 2.46 -1.18 -2.33"}}}, "+4": {"mean_from_its_crystal_eV": {"r²SCAN": 9.24, "r²SCAN+rVV10": 8.99, "PBEsol": 8.35}, "mean_from_the_free_atom_eV": {"r²SCAN": 3.57, "r²SCAN+rVV10": 2.88, "PBEsol": 1.93, "HSE06": 3.34, "DD-PBE0": 3.31}, "r²SCAN_lowest_sites": {"cell 1": {"from_its_crystal_eV": 9.28, "charge_correction_in_that_eV": 3.25, "film's_bonds_changed": {"broken": {"Si–H": 2}, "made": {"Si–N": 1, "N–H": 2}}, "neighbours_Å": "N 2.15, Si 2.28, N 2.40", "guest's_Bader_charge_e": -0.28, "cell's_moment_μB": 0, "lowest_empty_level": {"over_the_film's_valence_edge_eV": 0.5, "share_on_the_guest": 0.43}, "atoms_within_3.6_Å_of_the_guest_xyz": "N -1.49 1.54 -0.19; Si -1.80 -1.38 0.27; N 1.76 -1.62 0.10; H 1.07 -2.23 0.56; H -1.61 1.81 0.78; H 0.52 -0.91 -2.32; H 0.18 2.01 2.34; N 0.64 -1.92 -2.51; N -0.29 2.09 -2.45; Si -2.99 0.87 -0.89; Si -0.87 2.97 -1.10; N -1.97 -2.45 -1.04; N -3.30 -0.42 0.16; N -2.43 0.26 -2.34; N -1.98 -2.28 1.76; H 1.31 3.27 -0.24; Si 2.15 -2.45 -1.46; N -2.48 0.47 2.56"}, "cell 2": {"from_its_crystal_eV": 9.66, "charge_correction_in_that_eV": 3.64, "film's_bonds_changed": {"broken": {"Si–H": 1}, "made": {"N–H": 1}}, "neighbours_Å": "N 2.09, N 2.11, N 2.16, N 2.20, Si 2.46", "guest's_Bader_charge_e": 0.36, "cell's_moment_μB": 0, "lowest_empty_level": {"over_the_film's_valence_edge_eV": -0.77, "share_on_the_guest": 0.35}, "atoms_within_3.6_Å_of_the_guest_xyz": "N 1.63 1.07 -0.73; N -0.31 1.79 1.08; N 0.36 -1.67 -1.32; N -2.11 0.33 -0.53; Si 1.76 -0.71 1.57; H -1.02 2.23 0.48; H -1.38 -0.93 1.97; H -2.52 1.04 0.06; Si 1.16 2.50 0.39; N -1.63 -2.44 0.28; Si 1.05 1.25 -2.53; Si 2.05 -2.08 -0.89; N 1.89 -2.26 0.82; Si -2.87 -1.21 -0.02; Si -2.01 0.87 -2.28; N -0.58 1.81 -2.64; Si 0.01 -1.24 -3.05; N 3.10 0.39 1.32; N -1.59 -0.63 -2.96; Si -0.79 -3.15 -1.07; Si 3.44 0.46 -0.46; N -1.52 -1.59 2.74; N 1.17 -0.98 3.17"}, "cell 3": {"from_its_crystal_eV": 8.34, "charge_correction_in_that_eV": 3.03, "film's_bonds_changed": {"broken": {"Si–H": 1, "Si–N": 1}, "made": {"Si–N": 1, "N–N": 1}}, "neighbours_Å": "H 1.51, N 2.07, N 2.12, Si 2.31, N 2.37, N 2.37", "guest's_Bader_charge_e": 0.08, "cell's_moment_μB": 0, "lowest_empty_level": {"over_the_film's_valence_edge_eV": 1.25, "share_on_the_guest": 0.37}, "atoms_within_3.6_Å_of_the_guest_xyz": "H 0.83 -1.26 0.06; N -1.77 -0.97 -0.43; N 1.87 0.98 0.14; Si 0.35 -0.80 2.14; N -0.18 0.19 -2.36; N -1.50 1.69 -0.74; H 1.77 1.52 1.01; H 0.51 -2.39 -1.21; H -2.30 -1.45 0.33; Si -0.96 -2.29 -1.29; Si -0.47 1.87 -2.16; H 0.68 -0.10 -2.81; Si -2.75 0.43 -1.07; N 2.11 -0.98 1.97; Si 2.99 -0.36 0.58; N -1.46 2.11 2.07; Si -1.45 2.91 0.59; N 3.05 -1.05 -1.03; Si 2.25 2.27 -1.11; N 0.04 0.27 3.49; H 0.76 -3.38 0.60; N -0.60 -2.21 2.68; N 0.82 2.92 -1.86"}, "cell 4": {"from_its_crystal_eV": 9.68, "charge_correction_in_that_eV": 3.48, "film's_bonds_changed": {"broken": {"Si–H": 1}, "made": {"Si–N": 1, "N–H": 1}}, "neighbours_Å": "N 1.98, N 2.09, N 2.11", "guest's_Bader_charge_e": 0.59, "cell's_moment_μB": 0, "lowest_empty_level": {"over_the_film's_valence_edge_eV": -0.78, "share_on_the_guest": 0.55}, "atoms_within_3.6_Å_of_the_guest_xyz": "N 0.70 0.21 1.84; N 1.41 1.54 -0.14; N -1.38 -1.48 0.59; H -2.15 -1.41 -0.09; H 1.64 -2.26 0.24; H -0.80 2.49 1.15; Si 0.29 2.85 0.26; Si 2.17 1.25 1.42; Si 1.03 -1.45 2.34; N 1.00 -2.64 0.94; Si -0.66 -3.07 0.38; Si -0.64 0.97 3.01; N -2.21 0.41 2.52; Si -2.41 -1.26 2.13; N 0.05 3.20 -1.37; Si 1.62 2.56 -1.79"}}}}, "doubts": ["Some of these results are doubtful; see the notes after them."], "notes_on_the_results": {"doubts": ["At charge −1 in cell 3, in r²SCAN, r²SCAN+rVV10, PBEsol and HSE06, an electron lies in the film, away from the guest.", "At charge −1 in cell 3, in DD-PBE0, much of the spin lies in the film, away from the guest.", "At charge 0 in cell 2, the film ends 0.31 eV lower in r²SCAN once the guest is taken out again, and that gain isn't counted.", "At charge +1 in cell 2, a site that was lower only by the film's own settling was passed over.", "At charge +1 in cell 4, in r²SCAN+rVV10 and PBEsol, a hole lies in the film, or in a new bond between its anions.", "At charge +1 in cell 4, the program questions the state or energy in HSE06 (gap_may_close).", "At charge +1, the cells' sites rank quite differently in DD-PBE0 than in r²SCAN, so the mean there is probably too high, and its levels unsure.", "At charge +2 in cell 2, the film ends 0.31 eV lower in r²SCAN once the guest is taken out again, and that gain isn't counted.", "At charge +2 in cell 4, in r²SCAN, r²SCAN+rVV10, PBEsol, HSE06 and DD-PBE0, a hole lies in the film, or in a new bond between its anions.", "At charge +2 in cell 4, the state in PBEsol has a moment of about 0 μB, but the structure was found with 2.", "At charge +2, the cells' sites rank quite differently in HSE06 and DD-PBE0 than in r²SCAN, so the mean there is probably too high, and its levels unsure.", "At charge +3 in cell 1, in r²SCAN, r²SCAN+rVV10, PBEsol, HSE06 and DD-PBE0, a hole lies in the film, or in a new bond between its anions.", "At charge +3 in cell 3, in r²SCAN, r²SCAN+rVV10, PBEsol, HSE06 and DD-PBE0, a hole lies in the film, or in a new bond between its anions.", "At charge +3 in cell 4, the guest binds to or undoes a flaw of the cell's own (N with 2 bonds), which may hold some of the charge, and may be rarer in a real film.", "At charge +4 in cell 3, in r²SCAN, r²SCAN+rVV10, PBEsol, HSE06 and DD-PBE0, a hole lies in the film, or in a new bond between its anions.", "At charge +4 in cell 4, the guest binds to or undoes a flaw of the cell's own (N with 2 bonds), which may hold some of the charge, and may be rarer in a real film.", "At charge +4, the cells' sites rank quite differently in PBEsol than in r²SCAN, so the mean there is probably too high, and its levels unsure."]}, "run_times": ["the guest's starting places, by geometry alone, 4 runs: 26 to 53 s each on 4 vCPUs (Intel Xeon).", "relaxations with a learned potential, and not DFT, 48 runs (133 atoms): 4 to 32 s each on one shared H100.", "relaxations at each charge, in r²SCAN at the searches' cutoff, in our DFT code, 4 runs (133 atoms): 128 to 238 s each on one H100.", "relaxations at each charge, in r²SCAN at the searches' cutoff, in our DFT code, 21 runs (133 atoms): 88 to 1,566 s each on 4 vCPUs (AMD EPYC, AMD EPYC 9755, Intel Xeon).", "single points in r²SCAN, then r²SCAN+rVV10, then PBEsol, with the search for lower states, in our DFT code, 28 runs (132 to 133 atoms): 40 to 369 s each on 8 vCPUs (AMD EPYC, AMD EPYC 9755, Intel Xeon 6975P-C, Intel Xeon Platinum 8259CL).", "single points in HSE06, then DD-PBE0, with the search for lower states, in our DFT code, 4 runs (132 atoms): 13 to 18 s each on one H200.", "relaxations of the film with the guest taken out, in r²SCAN at the searches' cutoff, in our DFT code, 7 runs (132 atoms): 57 to 1,038 s each on 4 vCPUs (AMD EPYC 9755, Intel Xeon).", "single points in r²SCAN, with the search for lower states, in our DFT code, 6 runs (132 atoms): 72 to 466 s each on 8 vCPUs (AMD EPYC, AMD EPYC 9755).", "single points in HSE06, then DD-PBE0, with the search for lower states, in our DFT code, 24 runs (133 atoms): 22 to 39 s each on one H100.", "the free atom in r²SCAN, in our DFT code (1 atoms): 597 s on 8 vCPUs (Intel Xeon).", "the free atom in r²SCAN+rVV10, in our DFT code (1 atoms): 1,055 s on 8 vCPUs (Intel Xeon).", "the free atom in PBEsol, in our DFT code (1 atoms): 42 s on 8 vCPUs (AMD EPYC).", "the free atom in HSE06, in our DFT code (1 atoms): 280 s on 8 vCPUs (Intel Xeon).", "the free atom in DD-PBE0, in our DFT code (1 atoms): 161 s on 8 vCPUs (AMD EPYC 9755).", "the guest's own crystal, relaxed in r²SCAN, in our DFT code (1 atoms): 18 s on 8 vCPUs (Intel Xeon).", "the guest's own crystal, relaxed in r²SCAN+rVV10, in our DFT code (1 atoms): 19 s on 8 vCPUs (Intel Xeon).", "the guest's own crystal, relaxed in PBEsol, in our DFT code (1 atoms): 13 s on 8 vCPUs (Intel Xeon)."]}